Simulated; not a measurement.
{"formula": "Sc2MgGa3", "space_group": "Fmmm", "property": "optical response and colour of a metal", "method": {"name": "r²SCAN", "program": "dft", "known_error": "In our tests on 21 metals, its reflectance near 633 nm missed the measured one by 4 percentage points in the median, but by 19 to 28 in copper, TiN and AuAl₂, and in an earlier test by 38 in VN."}, "notes": ["The spectrum is that of independent particles, without local fields or spin–orbit coupling. The free electrons' damping isn't calculated, but taken as 0.1 eV. The transitions between bands are smeared by 0.1 eV, and their lifetimes, which would smooth peaks and dips, are left out.", "A reflectance is a flat surface's at normal incidence, and the colour is that of its mirror reflection in daylight. They and ε are means over polarisations. The film is free-standing and has that mean ε, and the sunlight is AM1.5G. The sphere is far smaller than the wavelength, and a value for a range is a mean over photon energy. The dip is the lowest clear local minimum from 390 to 750 nm, and its place is only rough.", "The lowest plasmon is taken as the first energy at which ε₁ rises through zero with an ε₂ under 2, or under 5 if that zero is sharp. The strongest peak of energy loss can lie far higher. Over 8 eV ε₁ often grazes zero, so the plasmon can be many eV wide, and another zero could have counted. Its energy hasn't been tested against measurement."], "structure": {"cell": {"a": 6.484, "b": 8.9, "c": 15.354}, "sites": [["Sc", "8f", 0.25, 0.25, 0.25], ["Sc", "8g", 0.2459, 0, 0], ["Mg", "8i", 0, 0, 0.3328], ["Ga", "8i", 0, 0, 0.164], ["Ga", "16m", 0, 0.2461, 0.0822]], "relaxed_in": "r²SCAN", "starting_structure": "a calculated one from the Alexandria database"}, "values": {"unscreened_plasma_energy_of_free_electrons_eV": 3.46, "least_unscreened_plasma_energy_over_polarisations_eV": 3.09, "polarisation_of_plasmon_and_onset": "along b", "lowest_plasmon_eV": 13.99, "interband_onset_eV": null, "reflectance_percent": {"450 nm": 51, "550 nm": 53, "633 nm": 53, "650 nm": 53}, "permittivity_at_633_nm": {"ε1": 3.4, "ε2": 22}, "dip_in_reflectance": {"wavelength_nm": 480, "reflectance_percent": 50}, "interband_ε2": {"0.5 eV": 47, "0.75 eV": 33, "1 eV": 33, "1.25 eV": 26, "1.5 eV": 24, "2 eV": 22, "3 eV": 18, "5 eV": 8.9}, "colour_CIELAB": {"L*": 78, "a*": 0, "b*": 1, "C*": 1}, "sunlight_absorbed_by_an_opaque_piece_percent": 44, "daylight_through_a_10_nm_film_percent": 22, "width_of_hyperbolic_range_eV": 0.0, "absorption_of_a_small_sphere_in_water_um2_per_um3": {"400 to 700 nm": 13, "700 to 1350 nm": 4.9}, "mean_interband_ε2_from_800_to_2500_nm": 32}, "ground_state": {"method": "r²SCAN", "program": "dft", "energy_above_hull_meV_per_atom": 52, "magnetic_order": "none"}, "notes_on_the_results": {"notes": ["The free electrons' plasma energy is 3.46 eV (3.1 along a, 3.8 along b and 3.5 along c). The plasmon is given for light polarised along b, where the crystal conducts best. That polarisation's ε₁ first rises through zero at 0.85 eV, but with an ε₂ of 22 that is too damped to count as a plasmon. The lowest zero that is sharp, or has little loss, is the plasmon at 13.99 eV.", "For light polarised along b, the ε₂ of the transitions between bands is already over 1 at 0.3 eV, the lowest energy that is looked at, so no onset is given. A clear window, in which it stays under 1 just above the plasmon, is looked for only where the plasmon lies under 5 eV.", "The absorption of a small sphere of it in water has no strong, clear peak between 0.5 and 5 eV, but rises to 51 μm² per μm³ by 5 eV. The sphere's plasmon needs ε₁ near −3.5 and a small ε₂.", "From 0.88 eV to 1.93 eV, ε₁ is negative for one polarisation and positive for another, and that is the widest of several such stretches. But to count as hyperbolic it has to be larger in size than ε₂ in both, and no such range is 0.05 eV wide. Within that stretch it comes nearest at 1.08 eV, where ε is −13 + 40i along a, 12 + 26i along b and 6.6 + 32i along c."]}, "run_times": {"this_property": ["r²SCAN single point with independent-particle optics (12 atoms, 297 k-points, 157 bands, k·p interpolation between the k-points): 87 s on 4 vCPUs (AMD EPYC)."]}}